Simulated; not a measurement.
{"formula": "Y5ScIn6", "space_group": "Immm", "property": "surface energy and work function", "of": {"face": "(0 1 1)", "terminations": ["Y, with In at 0.64 Å, Y at 1.10 Å and In at 1.78 Å beneath it as cut", "In, with Y at 0.46 Å beneath it as cut"]}, "method": {"name": "r²SCAN on a slab", "program": "dft", "known_error": "In our r²SCAN tests, work functions were 0.2 eV too low on average and up to 0.7 (37 faces of 16 crystals), and five elements' mean surface energies within 21% of measurement; compounds' are untested."}, "notes": ["The surface stress is rough: in our test on one face of a metal, it went from 0.8 to 1.9 N/m with the mesh and the thickness.", "The cut breaks 26.0 Y–In (3.20 to 3.29 Å), 8.7 Y–Y (3.69 to 3.71 Å) and 2.2 Y–Sc (3.69 Å) bonds per nm², for the two new faces together.", "The slab's two sides differ, so its energy and stress are their means, and any pair of numbers is in the order of the terminations.", "The slab is bare and stoichiometric. A learned potential (PET-OMat) chose its cut and starting positions, from which r²SCAN relaxed it, with its middle held. A reconstruction may have been missed, and no other thickness was tried."], "values": {"mean_surface_energy_J_per_m2": 1.12, "work_function_eV": [3.01, 3.49], "mean_tensile_surface_stress_averaged_over_directions_N_per_m": 0.7, "outer_atoms_move_out_from_slab_middle_A": [{"Y": -0.23}, {"In": -0.22}]}, "structure": {"cell": {"a": 5.286, "b": 7.382, "c": 15.844}, "sites": [["Y", "2a", 0, 0, 0], ["Y", "4i", 0, 0, 0.3282], ["Y", "4j", 0.5, 0, 0.1643], ["Sc", "2d", 0.5, 0, 0.5], ["In", "4h", 0, 0.234, 0.5], ["In", "8l", 0, 0.2582, 0.1624]], "relaxed_in": "r²SCAN", "starting_structure": "a calculated one from the Alexandria database", "slab": {"atoms": 24, "thickness_A": 13.4, "surface_cell": {"a": 5.29, "b": 9.13, "gamma": 73.2}}}, "ground_state": {"method": "r²SCAN", "program": "dft", "energy_above_hull_meV_per_atom": 29, "magnetic_order": "none"}, "notes_on_the_results": {"notes": ["Another cut of this face gives 1.05 J/m²."]}, "run_times": {"this_property": ["The learned potential PET-OMat, first guess at the structure, which DFT may not use (12 atoms): 8 s on 4 vCPUs (Intel Xeon).", "The learned potential PET-OMat, screening and relaxations of candidate slabs, 3 runs (at most 112 atoms): from 44 s (1 face) to 4.9 min (15 faces) on 16 vCPUs (AMD EPYC), summing to 6.8 min.", "r²SCAN relaxation in a fixed cell, 4 runs (cell with vacuum): from 18 s (24 atoms, 35 k-points, 5 steps) to 82 s (48 atoms, 16 k-points, 6 steps) on 16 vCPUs, summing to 3.4 min.", "r²SCAN single point, 8 runs: from 26 s (24 atoms, 88 k-points, cell with vacuum) to 2.1 min (24 atoms, 360 k-points) on 16 vCPUs, summing to 10 min.", "Together these used 5.5 vCPU-hours.", "These runs were for 4 cuts of its faces together."]}}